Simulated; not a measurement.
{"formula": "Ba2SiSe3S", "space_group": "P2_1/m", "property": "relaxed structure and formation energy", "method": {"name": "r²SCAN+rVV10", "program": "dft", "known_error": "On compounds with a large volume per atom in our tests, it missed measured formation enthalpies by 0.06 eV per atom and volumes by 1.7% on average. Its competing phases and elements may have used any of our builds. Put on one zero, their energies agreed within 0.13 meV per atom in nine of ten, but about one magnetic run in fifty ended in another state."}, "notes": ["A learned potential took the relaxation's first steps, and DFT finished it. No distortion of lower symmetry was looked for, except any that an order of spins or orbitals brings, so the crystal may be unstable against one.", "The hull is built from a list of measured and predicted phases of these elements, in the same method. Most of those were relaxed by a learned potential and then loosely by DFT, which in a few left the potential's cell as it was.", "A label such as Ba1 counts that element's sites, in the structure's order.", "The formation energy is relative to bcc Ba, diamond Si, trigonal Se and orthorhombic S₈.", "Our list of phases has no other structure of this formula, so none was compared.", "The gap in r²SCAN+rVV10 is typically 20 to 30% too narrow, by our tests."], "values": {"formation_energy_eV_per_atom": -1.75, "energy_above_hull_meV_per_atom": 27, "cohesive_energy_eV_per_atom": 4.67, "band_gap_eV": 2.88, "gap_is_direct": false, "least_direct_gap_eV": 2.9, "density_g_per_cm3": 4.63, "volume_Å3_per_atom": 29.27, "magnetic_order": "none", "dimensions_of_bonding": 3, "is_polar": false, "nearest_neighbours_Å": {"Si–S": 2.13, "Si–Se": 2.26, "Ba–Se": 3.18}, "neighbours": {"Ba1": "7 Se at 3.31 to 3.58 Å and 1 S at 3.44 Å", "Ba2": "5 Se (1 at 3.18, 2 at 3.27 and 2 at 3.40 Å), 4 S (1 at 3.23, 2 at 3.65 and 1 at 3.70 Å) and 1 Si at 3.62 Å", "Si": "1 S at 2.13 Å and 3 Se (2 at 2.26 and 1 at 2.28 Å) [SiSSe₃ tetrahedron, angles 105 to 116°]", "Se1": "1 Si at 2.28 Å and 4 Ba (1 at 3.18, 1 at 3.31 and 2 at 3.58 Å)", "Se2": "1 Si at 2.26 Å and 4 Ba at 3.27 to 3.40 Å", "S": "1 Si at 2.13 Å and 5 Ba at 3.23 to 3.70 Å"}, "lowest_mixture_of_other_formulas": [{"formula": "Ba2SiSe4", "space_group": "P2_1/m", "share_of_atoms": 0.5, "formation_energy_eV_per_atom": -1.718, "structure_is_from": "the Materials Project"}, {"formula": "Ba2SiSe2S2", "space_group": "P2_1/m", "share_of_atoms": 0.5, "formation_energy_eV_per_atom": -1.835, "structure_is_from": "OQMD"}], "energy_above_that_mixture_meV_per_atom": 27}, "structure": {"cell": {"a": 6.8, "b": 7.019, "c": 9.12, "beta": 109.69}, "sites": [["Ba", "2e", 0.1975, 0.25, 0.4131], ["Ba", "2e", 0.2879, 0.25, 0.9593], ["Si", "2e", 0.6997, 0.25, 0.791], ["Se", "2e", 0.9063, 0.25, 0.6395], ["Se", "4f", 0.4849, 0.505, 0.7239], ["S", "2e", 0.8578, 0.25, 0.036]], "relaxed_in": "r²SCAN+rVV10", "before_relaxation": {"source": "a calculated one, made by putting other elements into a structure from the Materials Project or the Crystallography Open Database and relaxing it with the learned potential PET-OMat", "space_group": "P2_1/m", "cell": {"a": 7.046, "b": 7.127, "c": 9.184, "beta": 108.82}, "sites": [["Ba", "2e", 0.2168, 0.25, 0.425], ["Ba", "2e", 0.2795, 0.25, 0.9555], ["Si", "2e", 0.7091, 0.25, 0.7965], ["Se", "2e", 0.9049, 0.25, 0.6378], ["Se", "4f", 0.497, 0.5018, 0.7314], ["S", "2e", 0.8654, 0.25, 0.0369]]}}, "notes_on_the_results": {"notes": ["Through its 7 Se and 1 S, Ba1 shares faces with 2 Ba, edges with 6 Ba and 3 Si, and corners with 7 Ba and 2 Si. Through its 5 Se and 4 S, Ba2 shares faces with 4 Ba and 1 Si, edges with 4 Ba and 3 Si, and corners with 9 Ba. Through its 3 Se and 1 S, Si shares a face with 1 Ba, edges with 6 Ba, and corners with 2 Ba.", "No moments survive from a start with parallel spins.", "The band gap is indirect, from Γ to the zone-boundary point k = (0.5, 0, 0). The least direct gap lies at the zone-boundary point k = (0.5, 0, 0). Here k is in the reciprocal axes of the conventional cell."]}, "run_times": {"relaxation_and_ground_state": ["The learned potential PET-MAD, first guess at the structure, which DFT may not use (14 atoms): 16 s on 4 vCPUs (AMD EPYC).", "r²SCAN+rVV10 single point (14 atoms, 24 k-points, spin-polarised): 25 s on 4 vCPUs (AMD EPYC).", "r²SCAN+rVV10 single point (14 atoms, 96 k-points): 10 s on 16 vCPUs (AMD EPYC).", "r²SCAN+rVV10 relaxation (14 atoms, 24 k-points, 7 steps): 16 s on 16 vCPUs (AMD EPYC).", "r²SCAN+rVV10 single point with band energies, 4 runs (14 atoms, 24 k-points): from 8 s (bands at 20 k-points) to 24 s (bands at 85 k-points) on 16 vCPUs (AMD EPYC), summing to 52 s.", "Together these used 24 vCPU-minutes."]}}